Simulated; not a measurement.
{"material": "amorphous Al₀.₇Si₀.₃O₀.₆₆N₀.₆₆ on GaN", "family": "amorphous insulators on GaN and silicon carbide", "design": {"channel": "GaN", "host": "Al", "guest": "Si", "share": 0.3, "nitrogen": 0.5}, "what": "one cell of amorphous Al₀.₇Si₀.₃O₀.₆₆N₀.₆₆", "formula": "Al39N37O37Si17", "method": "Quenched from the melt with the learned potential PET-MAD, which also gave the vibrations, and relaxed with its cell in r²SCAN (our DFT code). The gap with vibrations is from one snapshot, so its difference from the gap at rest is noisy. A gap is at Γ. It passes over one filled level for every 20 anions, and up to as many empty ones that are spread over fewer than ten atoms. Our DFT code is version 0.2.0, and VASP is version 6.6.1, in our patched build r10. PET-MAD gives forces in two ways, as the gradient of its energy and by a quicker direct prediction, which needn't agree with it. This cell was quenched with the gradient, and the glasses in the method's own check against measurements with the direct forces. The optical permittivity is from r²SCAN in VASP.", "check_against_measurements": {"summary": "Barriers for holes were compared with 18 photoemission values from three groups, mostly of simple oxides on GaN. A change of insulator within one group's values was 0.63 eV off, against 1.03 eV for predicting no change, but among the metal oxides alone it was hardly better than predicting no change. Barriers for electrons failed the same check (1.6 eV off, no better than no change), and oxynitrides, the interface's own dipole and the other properties are unchecked.", "properties": {"barrier for holes": {"bar": "missed, with an error in a change of 0.63 eV, where 0.5 was allowed and predicting no change gives 1.03", "least_change_taken_as_resolved": "0.65 eV"}}, "failed": {"barrier for electrons": "an error in a change of 1.63 eV, against a bar of 0.50 and 1.60 for predicting no change"}}, "known_limit": "Against 12 measured cases on GaN and SiC, ten of this method's conduction edges were within about 0.8 eV, as often high as low. MgO's was about 3 eV too low, and that of an oxide of Al and Ti 1.5 eV too high. So a change in the barrier for electrons between insulators was no better than predicting none.", "caveats": ["By our own rule, a cell is partly crystallised if its cations' strongest Bragg peak is over half a perfect crystal's. Glassy ones have 0.15 to 0.4 of it, and some lie between.", "The hybrid's gaps of these glasses can miss those of real films by about 2 eV either way. Silica's is 9.9 eV against a measured 8.9 (Afanas'ev and Stesmans, 2000), and MgO's barriers on GaN are 2.3 eV for holes and 0.1 for electrons, against a measured 1.2 and 2.8 (Supardan and colleagues, 2019)."], "quench_ps": 13.8, "partly_crystallised": false, "density_g_cm3": 2.927, "optical_permittivity_zz": 3.346, "gap_ev": {"r2scan": 3.151, "hse06": 4.031, "dielectric_dependent_pbe0": 5.197, "dielectric_dependent_pbe0_with_vibrations": 4.977}, "cations": {"Al": {"anions_around": 4.205, "median_bond_angstrom": 1.846}, "Si": {"anions_around": 4.0, "median_bond_angstrom": 1.703}}, "largest_force_left_ev_angstrom": 0.05, "structure_from_learned_potential": {"lattice_angstrom": [[11.443, 0.0, 0.0], [0.0, 11.443, 0.0], [0.0, 0.0, 11.443]], "sites_fractional": [["Al", 0.652, 0.2602, 0.969], ["Si", 0.1215, 0.675, 0.7976], ["Al", 0.8494, 0.4787, 0.0401], ["N", 0.2199, 0.5815, 0.8539], ["O", 0.1131, 0.2013, 0.1478], ["Si", 0.3307, 0.7039, 0.3646], ["Al", 0.2683, 0.313, 0.6444], ["N", 0.0886, 0.5867, 0.4615], ["Al", 0.4562, 0.13, 0.5716], ["Si", 0.1414, 0.4937, 0.0973], ["O", 0.8901, 0.2072, 0.2771], ["Al", 0.0238, 0.8279, 0.2869], ["O", 0.7619, 0.074, 0.6595], ["O", 0.6903, 0.1282, 0.0448], ["Al", 0.018, 0.6794, 0.0345], ["N", 0.917, 0.3955, 0.4368], ["Al", 0.2045, 0.4212, 0.8674], ["O", 0.4101, 0.5565, 0.9943], ["N", 0.0062, 0.73, 0.8816], ["O", 0.9241, 0.0573, 0.0973], ["N", 0.1533, 0.0048, 0.9978], ["N", 0.1069, 0.2131, 0.3896], ["Si", 0.8516, 0.3476, 0.5645], ["Al", 0.845, 0.3582, 0.3007], ["Al", 0.0828, 0.0569, 0.1362], ["N", 0.1185, 0.4623, 0.2408], ["O", 0.8047, 0.6264, 0.4627], ["Al", 0.9907, 0.8953, 0.5149], ["N", 0.9583, 0.7893, 0.1408], ["Si", 0.5313, 0.7376, 0.5465], ["N", 0.2346, 0.4046, 0.0247], ["N", 0.4991, 0.3831, 0.4555], ["Al", 0.4011, 0.4186, 0.335], ["N", 0.5907, 0.1041, 0.4805], ["O", 0.9755, 0.1407, 0.7968], ["N", 0.1844, 0.7377, 0.2992], ["Al", 0.551, 0.7979, 0.2498], ["N", 0.1999, 0.7926, 0.7574], ["N", 0.9135, 0.8165, 0.4038], ["O", 0.5249, 0.8952, 0.1051], ["O", 0.1665, 0.3891, 0.5554], ["O", 0.7226, 0.3701, 0.0473], ["Al", 0.227, 0.5286, 0.5262], ["Al", 0.9003, 0.9136, 0.0502], ["O", 0.707, 0.2813, 0.8244], ["O", 0.6084, 0.5746, 0.1252], ["Si", 0.0458, 0.2523, 0.735], ["Al", 0.2448, 0.8947, 0.8839], ["Al", 0.6239, 0.2884, 0.4424], ["Si", 0.3914, 0.9979, 0.2814], ["Al", 0.662, 0.9707, 0.586], ["Al", 0.6452, 0.4333, 0.1776], ["Si", 0.4573, 0.8538, 0.9788], ["O", 0.9413, 0.0448, 0.4939], ["N", 0.6634, 0.8224, 0.513], ["Si", 0.4147, 0.2378, 0.2011], ["O", 0.3124, 0.0309, 0.4035], ["Si", 0.7708, 0.7576, 0.4144], ["O", 0.3516, 0.4863, 0.606], ["N", 0.3226, 0.783, 0.9951], ["Al", 0.6207, 0.7982, 0.7819], ["N", 0.9716, 0.9031, 0.683], ["O", 0.4053, 0.7274, 0.2395], ["Al", 0.6519, 0.9849, 0.1097], ["Al", 0.3061, 0.053, 0.0426], ["N", 0.48, 0.1215, 0.2608], ["O", 0.1667, 0.9991, 0.7794], ["N", 0.388, 0.7723, 0.4828], ["Al", 0.4739, 0.3213, 0.7856], ["Al", 0.5557, 0.6181, 0.9892], ["N", 0.7016, 0.7504, 0.2789], ["Al", 0.914, 0.0848, 0.6439], ["Al", 0.6724, 0.2039, 0.6905], ["N", 0.7085, 0.0345, 0.2536], ["O", 0.82, 0.6384, 0.0332], ["N", 0.558, 0.4287, 0.7008], ["N", 0.1522, 0.9077, 0.5396], ["Si", 0.1533, 0.581, 0.3283], ["Si", 0.9134, 0.828, 0.8048], ["N", 0.847, 0.4918, 0.8532], ["Si", 0.4957, 0.4765, 0.5739], ["O", 0.5971, 0.9468, 0.7322], ["Al", 0.27, 0.7879, 0.1571], ["Al", 0.8062, 0.1278, 0.174], ["N", 0.5562, 0.7651, 0.9247], ["Si", 0.5897, 0.046, 0.3388], ["Si", 0.129, 0.8981, 0.6826], ["O", 0.0083, 0.5146, 0.0365], ["O", 0.5445, 0.599, 0.5139], ["Al", 0.4656, 0.0208, 0.7663], ["N", 0.3032, 0.5533, 0.3738], ["O", 0.9283, 0.9407, 0.9008], ["Al", 0.3098, 0.9126, 0.5175], ["Al", 0.1541, 0.3006, 0.2509], ["O", 0.0493, 0.9882, 0.276], ["Al", 0.053, 0.0364, 0.8787], ["N", 0.3086, 0.2837, 0.2986], ["Al", 0.6895, 0.4413, 0.7938], ["O", 0.3205, 0.3473, 0.7884], ["N", 0.4785, 0.3761, 0.1814], ["N", 0.7805, 0.7697, 0.7945], ["O", 0.3921, 0.9948, 0.6253], ["Al", 0.9907, 0.1081, 0.3606], ["O", 0.0418, 0.5958, 0.707], ["O", 0.8895, 0.4729, 0.6333], ["Al", 0.7841, 0.6387, 0.881], ["N", 0.5061, 0.9212, 0.336], ["O", 0.5073, 0.3252, 0.9399], ["O", 0.1696, 0.2055, 0.6939], ["O", 0.3651, 0.1921, 0.0743], ["N", 0.0599, 0.3812, 0.8019], ["Al", 0.3983, 0.3981, 0.0368], ["N", 0.2992, 0.9552, 0.175], ["O", 0.5188, 0.7408, 0.685], ["N", 0.1821, 0.6416, 0.0825], ["Al", 0.934, 0.5556, 0.4872], ["O", 0.6896, 0.3342, 0.3055], ["O", 0.3364, 0.2193, 0.5411], ["Al", 0.7909, 0.7412, 0.1495], ["O", 0.7537, 0.876, 0.0644], ["Si", 0.2878, 0.636, 0.9731], ["N", 0.3958, 0.9772, 0.9084], ["N", 0.5116, 0.1735, 0.7199], ["Al", 0.2609, 0.1789, 0.4135], ["O", 0.8324, 0.4663, 0.1959], ["N", 0.9563, 0.2509, 0.6136], ["Si", 0.9625, 0.4865, 0.7615], ["Al", 0.0504, 0.3153, 0.4909], ["N", 0.7196, 0.2981, 0.5685], ["O", 0.646, 0.5612, 0.881]]}, "structure_after_r2scan": {"lattice_angstrom": [[11.286, 0.043, -0.07], [0.043, 11.36, 0.127], [-0.07, 0.127, 11.684]], "sites_fractional": [["Al", 0.6553, 0.2605, 0.9689], ["Si", 0.1213, 0.6779, 0.8004], ["Al", 0.8493, 0.4762, 0.0445], ["N", 0.2206, 0.5836, 0.8588], ["O", 0.1135, 0.2011, 0.1508], ["Si", 0.3291, 0.7048, 0.3645], ["Al", 0.2722, 0.3168, 0.6439], ["N", 0.0869, 0.5836, 0.4537], ["Al", 0.4583, 0.1317, 0.5711], ["Si", 0.1424, 0.4916, 0.0965], ["O", 0.8915, 0.2061, 0.2741], ["Al", 0.0221, 0.8263, 0.2874], ["O", 0.7612, 0.0727, 0.6612], ["O", 0.6899, 0.1274, 0.0469], ["Al", 0.012, 0.6768, 0.0342], ["N", 0.9147, 0.3928, 0.4364], ["Al", 0.2063, 0.422, 0.8682], ["O", 0.412, 0.5572, 0.9986], ["N", 0.0031, 0.7288, 0.8821], ["O", 0.9247, 0.0558, 0.0978], ["N", 0.1527, 0.0083, 0.999], ["N", 0.1069, 0.2115, 0.389], ["Si", 0.8526, 0.3463, 0.564], ["Al", 0.8451, 0.3559, 0.3017], ["Al", 0.0866, 0.0552, 0.1386], ["N", 0.1184, 0.4624, 0.2381], ["O", 0.801, 0.6253, 0.4623], ["Al", 0.9885, 0.8944, 0.5174], ["N", 0.9581, 0.7862, 0.1425], ["Si", 0.5312, 0.7379, 0.5451], ["N", 0.2355, 0.4038, 0.0243], ["N", 0.5021, 0.3826, 0.4558], ["Al", 0.4046, 0.4188, 0.3345], ["N", 0.5916, 0.102, 0.4784], ["O", 0.9741, 0.1451, 0.7975], ["N", 0.182, 0.7378, 0.296], ["Al", 0.5497, 0.7965, 0.2498], ["N", 0.2002, 0.7971, 0.7641], ["N", 0.9143, 0.8166, 0.4051], ["O", 0.5241, 0.8923, 0.1047], ["O", 0.1636, 0.3874, 0.5543], ["O", 0.727, 0.3674, 0.0488], ["Al", 0.2262, 0.5249, 0.5197], ["Al", 0.8995, 0.9126, 0.0507], ["O", 0.7078, 0.2814, 0.8264], ["O", 0.6165, 0.5785, 0.1226], ["Si", 0.0498, 0.2523, 0.7333], ["Al", 0.2424, 0.8991, 0.8875], ["Al", 0.6268, 0.2847, 0.4437], ["Si", 0.3878, 0.9976, 0.2823], ["Al", 0.6618, 0.9707, 0.5858], ["Al", 0.6487, 0.4339, 0.1784], ["Si", 0.4575, 0.8557, 0.9794], ["O", 0.9373, 0.0452, 0.4928], ["N", 0.6634, 0.8235, 0.5115], ["Si", 0.4149, 0.2398, 0.2028], ["O", 0.3102, 0.0297, 0.4024], ["Si", 0.7697, 0.7587, 0.4131], ["O", 0.351, 0.4786, 0.6016], ["N", 0.3215, 0.7854, 0.9988], ["Al", 0.6155, 0.7966, 0.7802], ["N", 0.9682, 0.9073, 0.6845], ["O", 0.4041, 0.7264, 0.2415], ["Al", 0.6516, 0.9834, 0.1134], ["Al", 0.3074, 0.0568, 0.0432], ["N", 0.4787, 0.1209, 0.2619], ["O", 0.1619, 0.0029, 0.7837], ["N", 0.3848, 0.773, 0.481], ["Al", 0.4763, 0.3235, 0.7865], ["Al", 0.5578, 0.6192, 0.9882], ["N", 0.7022, 0.7498, 0.2785], ["Al", 0.9146, 0.083, 0.642], ["Al", 0.6748, 0.2047, 0.6946], ["N", 0.7091, 0.0339, 0.2537], ["O", 0.8255, 0.6381, 0.0307], ["N", 0.5606, 0.4311, 0.7002], ["N", 0.1505, 0.9094, 0.5466], ["Si", 0.1526, 0.5796, 0.3244], ["Si", 0.9102, 0.8315, 0.8063], ["N", 0.8483, 0.4933, 0.845], ["Si", 0.4986, 0.4741, 0.5716], ["O", 0.5938, 0.9455, 0.7286], ["Al", 0.2672, 0.7876, 0.1562], ["Al", 0.8072, 0.127, 0.1733], ["N", 0.5528, 0.7666, 0.9212], ["Si", 0.5903, 0.0437, 0.3388], ["Si", 0.1278, 0.9029, 0.6872], ["O", 0.0072, 0.5087, 0.0361], ["O", 0.5427, 0.5994, 0.5121], ["Al", 0.463, 0.0223, 0.765], ["N", 0.3039, 0.5525, 0.3727], ["O", 0.9255, 0.9414, 0.9025], ["Al", 0.3083, 0.9135, 0.5194], ["Al", 0.1519, 0.2993, 0.2522], ["O", 0.0487, 0.9868, 0.2769], ["Al", 0.0493, 0.0404, 0.8824], ["N", 0.3095, 0.2856, 0.2987], ["Al", 0.6918, 0.4451, 0.7936], ["O", 0.3216, 0.3496, 0.7882], ["N", 0.4813, 0.3776, 0.1815], ["N", 0.7771, 0.7715, 0.7939], ["O", 0.3909, 0.9963, 0.6243], ["Al", 0.9904, 0.1047, 0.3605], ["O", 0.0432, 0.6023, 0.7068], ["O", 0.8954, 0.4717, 0.6285], ["Al", 0.7886, 0.6387, 0.8797], ["N", 0.5057, 0.9189, 0.3335], ["O", 0.5093, 0.3257, 0.9391], ["O", 0.176, 0.2059, 0.6961], ["O", 0.3667, 0.1963, 0.0769], ["N", 0.0635, 0.3823, 0.7971], ["Al", 0.4004, 0.3951, 0.0366], ["N", 0.295, 0.9577, 0.1755], ["O", 0.5184, 0.7374, 0.6809], ["N", 0.1806, 0.641, 0.0825], ["Al", 0.9326, 0.5531, 0.4838], ["O", 0.6894, 0.3317, 0.3074], ["O", 0.3361, 0.2212, 0.5399], ["Al", 0.7873, 0.7358, 0.1488], ["O", 0.7516, 0.8742, 0.0654], ["Si", 0.2875, 0.637, 0.9764], ["N", 0.3959, 0.9819, 0.9091], ["N", 0.5114, 0.1753, 0.7185], ["Al", 0.2635, 0.1803, 0.4141], ["O", 0.8292, 0.4668, 0.1976], ["N", 0.9601, 0.2475, 0.6125], ["Si", 0.9646, 0.4892, 0.7561], ["Al", 0.0506, 0.3108, 0.4896], ["N", 0.7196, 0.2964, 0.571], ["O", 0.6475, 0.5601, 0.8841]]}, "run_times": ["r²SCAN and HSE06 on the channel's crystal in our DFT code (4 atoms): 11 s on 16 vCPUs (Intel Xeon).", "melt and quench of the insulator on the channel with PET-MAD, 10 runs (314 atoms): 701 to 1,709 s each on 16 vCPUs (AMD EPYC, Intel Xeon).", "r²SCAN relaxation of the stack in our DFT code, 10 runs (404 atoms): 307 to 1,190 s each on 16 vCPUs (AMD EPYC, Intel Xeon).", "melt, quench and vibrations of the glass with PET-MAD, on its energy's gradient, 6 runs (130 atoms): 3,216 to 4,868 s each on 4 vCPUs (AMD EPYC, Intel Xeon).", "r²SCAN relaxation of the glass in our DFT code, 6 runs (130 atoms): 76 to 202 s each on 16 vCPUs (AMD EPYC, Intel Xeon).", "levels of the glass in our DFT code, once with HSE06 and twice with dielectric-dependent PBE0, 6 runs (130 atoms): 137 to 307 s each on 16 vCPUs (AMD EPYC, Intel Xeon)."]}